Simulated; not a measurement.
{"formula": "CsKPdBr4", "space_group": "Pmmm", "property": "relaxed structure and formation energy", "method": {"name": "r²SCAN+rVV10", "program": "dft"}, "notes": ["A learned potential took the relaxation's first steps, and DFT finished it. No distortion of lower symmetry was looked for, except any that an order of spins or orbitals brings, so the crystal may be unstable against one.", "The hull is built from a list of measured and predicted phases of these elements, in the same method. Most of those were relaxed by a learned potential and then loosely by DFT, which in a few left the potential's cell as it was.", "In our tests the cohesive energies of 22 transition metals missed by 0.4 eV per atom on average, and a compound carries its elements' errors in proportion.", "The formation energy is relative to bcc Cs, bcc K, fcc Pd (ferromagnetic in r²SCAN+rVV10, unlike the real metal; the moments lower that metal by about 10 meV per Pd atom) and solid Br₂.", "Our list of phases has no other structure of this formula, so none was compared.", "In our tests on compounds of Rh, Ir, Pd, Pt or Au with oxygen or a halogen, the gap in r²SCAN+rVV10 was typically 30 to 50% narrower than HSE06's, which may itself be too wide."], "structure": {"cell": {"a": 4.421, "b": 7.337, "c": 7.926}, "sites": [["Cs", "1a", 0, 0, 0], ["K", "1g", 0, 0.5, 0.5], ["Pd", "1d", 0.5, 0, 0.5], ["Br", "4v", 0.5, 0.2399, 0.2835]], "relaxed_in": "r²SCAN+rVV10", "before_relaxation": {"source": "a calculated one from the Open Quantum Materials Database", "space_group": "Pmmm", "cell": {"a": 4.606, "b": 7.456, "c": 8.007}, "sites": [["Cs", "1a", 0, 0, 0], ["K", "1g", 0, 0.5, 0.5], ["Pd", "1d", 0.5, 0, 0.5], ["Br", "4v", 0.5, 0.2375, 0.2836]]}}, "values": {"formation_energy_eV_per_atom": -1.337, "energy_above_hull_meV_per_atom": 26, "cohesive_energy_eV_per_atom": 3.06, "band_gap_eV": 1.47, "gap_is_direct": true, "least_direct_gap_eV": 1.47, "density_g_per_cm3": 3.86, "volume_Å3_per_atom": 36.73, "magnetic_order": "none", "dimensions_of_bonding": 3, "is_polar": false, "nearest_neighbours_Å": {"Pd–Br": 2.46, "K–Br": 3.39, "Cs–Br": 3.61}, "neighbours": {"Cs": "8 Br at 3.61 Å [distorted CsBr₈ cube]", "K": "8 Br at 3.39 Å [distorted KBr₈ cube]", "Pd": "4 Br at 2.46 Å [PdBr₄ square]", "Br": "1 Pd at 2.46 Å, 2 K at 3.39 Å and 2 Cs at 3.61 Å"}, "lowest_mixture_of_other_formulas": [{"formula": "CsPdBr3", "space_group": "Pm-3m", "share_of_atoms": 0.714, "formation_energy_eV_per_atom": -1.116, "structure_is_from": "the Materials Project"}, {"formula": "KBr", "space_group": "Fm-3m", "share_of_atoms": 0.286, "formation_energy_eV_per_atom": -1.979, "structure_is_from": "the Materials Project"}], "energy_above_that_mixture_meV_per_atom": 26}, "notes_on_the_results": {"notes": ["No moments survive from a start with parallel spins.", "The band gap is direct, at the zone-boundary point k = (0, 0.5, 0.5). Here k is in the reciprocal axes of the conventional cell."], "on_the_method": {"known_error": "On compounds with a large volume per atom in our tests, it missed measured formation enthalpies by 0.06 eV per atom and volumes by 1.7% on average. Its competing phases and elements may have used any of our builds. Put on one zero, their energies agreed within 0.13 meV per atom in nine of ten, but about one magnetic run in fifty ended in another state."}}, "run_times": {"relaxation_and_ground_state": ["The learned potential PET-MAD, first guess at the structure, which DFT may not use (7 atoms): 13 s on 4 vCPUs (AMD EPYC).", "r²SCAN+rVV10 single point (7 atoms, 45 k-points, spin-polarised): 13 s on 4 vCPUs (Intel Xeon).", "r²SCAN+rVV10 relaxation (7 atoms, 45 k-points, 6 steps): 21 s on 4 vCPUs (Intel Xeon).", "r²SCAN+rVV10 relaxation (7 atoms, 160 k-points, 2 steps): 9 s on 16 vCPUs (Intel Xeon).", "r²SCAN+rVV10 single point with band energies, 2 runs (7 atoms, 45 k-points): 8 s (bands at 4 k-points) and 16 s (bands at 68 k-points) on 4 vCPUs (Intel Xeon).", "Together these used 7.1 vCPU-minutes."]}}